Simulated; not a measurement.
{"formula": "Ir3Ge7", "space_group": "Im-3m", "property": "orbital make-up of the electronic states", "method": {"name": "r²SCAN, with Löwdin's projections of the states", "program": "our DFT code", "known_error": "In our tests on 61 crystals, our DFT code and VASP agreed within 0.05 eV on a centre and 1 point on a share nine times in ten, but another choice of orbitals often changes a share by 10 to 60% of itself, and typically moves a centre by 0.1 eV, or by 0.3 for an early metal's d and 0.7 for a metal's p."}, "notes": ["Our DFT code projects the states on free atoms' orbitals, made orthogonal by Löwdin's method, and our own script averages over energy, so counts and shares are approximate.", "A shell's centre is the mean energy of the middle 80% of its filled states, over all its element's atoms, and its marks are the means around their 10% and 90% points. Its count includes its share of the bonds, so a formally empty shell has one too.", "Energies are from the Fermi level, and states are counted down to −12 eV, or −17 for Ge 4s and Ge 4p. A shell may have gaps between its marks, so its centre is a mean and needn't be a level. Weight in a distant band can pull a mark far out, and the centre too.", "Densities of states are of both spins, and are converged to about 5%, except beside narrow peaks and in dips. Those at the Fermi level are averaged over about 0.1 eV, so beside a steep edge they take in its tail.", "The rest of the states lies in shells that aren't named, such as most elements' outer s, or in no orbital, as between the atoms. Most metals' empty p shells aren't projected on, so their neighbours' counts and shares take in part of that weight.", "These states are calculated without spin–orbit coupling, which would split Ir 5d."], "structure": {"cell": {"a": 8.704}, "sites": [["Ir", "12e", 0.3398, 0, 0], ["Ge", "12d", 0.25, 0, 0.5], ["Ge", "16f", 0.1673, 0.1673, 0.1673]], "relaxed_in": "r²SCAN", "starting_structure": "a calculated one from the Materials Project"}, "values": {"filled_shells": {"Ir 5d": {"electrons_per_atom": 8.0, "centre_eV": -4.1, "lower_mark_eV": -7.1, "upper_mark_eV": -2.1}, "Ge 4s": {"electrons_per_atom": 1.5, "centre_eV": -9.01, "lower_mark_eV": -12.1, "upper_mark_eV": -3.1}, "Ge 4p": {"electrons_per_atom": 2.6, "centre_eV": -4.42, "lower_mark_eV": -9.7, "upper_mark_eV": -1.1}}, "states_at_the_fermi_level_per_eV_per_atom": 0.066, "mean_states_per_eV_per_atom_in_ranges_from_the_fermi_level": {"−1.5 to 0 eV": 0.25, "−0.3 to 0 eV": 0.25, "0 to 0.3 eV": 0.043, "0 to 1.5 eV": 0.33}, "shares_at_the_fermi_level_percent": {"Ge 4p": 60, "Ir 5d": 19, "Ge 4s": 15, "the rest": 6}, "states_at_the_fermi_level_per_eV_per_atom_of_its_element": {"Ir 5d": 0.042, "Ge 4s": 0.014, "Ge 4p": 0.056}}, "ground_state": {"method": "r²SCAN", "program": "our DFT code", "energy_above_hull_meV_per_atom": 10, "magnetic_order": "none"}, "notes_on_the_results": {"notes": ["Within 1.5 eV of the Fermi level the density of states, per eV and atom and averaged over about 0.1 eV, is highest (0.57) at the upper end of that range. Within 1.5 eV of the Fermi level it is lowest (0.040) at +0.10 eV.", "The remaining notes are on the crystal's structure and ground state.", "Spin–orbit coupling takes the ground state's density of states at the Fermi level from 0.07 to 0.13 per eV per atom."]}, "run_times": {"this_property": ["Our DFT code, r²SCAN single point with density of states (20 atoms, 6×6×6 k-mesh, 11×11×11 k-mesh for the density of states): 15 s on 16 vCPUs (AMD EPYC)."]}}